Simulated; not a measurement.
{"formula": "Ca6HfO8", "space_group": "Fm-3m", "property": "relaxed structure and formation energy", "method": {"name": "r²SCAN", "program": "dft", "known_error": "On oxides and halides in our tests, it missed measured formation enthalpies by 0.07 eV per atom and volumes by 1% on average. Its competing phases and elements may have used any of our builds. Put on one zero, their energies agreed within 0.13 meV per atom in nine of ten, but about one magnetic run in fifty ended in another state."}, "notes": ["A learned potential took the relaxation's first steps, and DFT finished it. No distortion of lower symmetry was looked for, except any that an order of spins or orbitals brings, so the crystal may be unstable against one.", "The values with spin–orbit coupling rest on a further run, with no atom moved. All the others leave it out.", "The hull is built from a list of measured and predicted phases of these elements, in the same method. Most of those were relaxed by a learned potential and then loosely by DFT, which in a few left the potential's cell as it was.", "In our tests the cohesive energies of 22 transition metals missed by 0.4 eV per atom on average, and a compound carries its elements' errors in proportion.", "A label such as O1 counts that element's sites, in the structure's order.", "The formation energy is relative to fcc Ca, hcp Hf and O₂ molecules.", "Our list of phases has no other structure of this formula, so none was compared.", "The relaxed crystal is itself among the listed phases, one from the Materials Project.", "The gap in r²SCAN is typically 20 to 30% too narrow, by our tests."], "values": {"formation_energy_eV_per_atom": -3.351, "energy_above_hull_meV_per_atom": 12, "cohesive_energy_eV_per_atom": 6.12, "band_gap_eV": 4.7, "gap_is_direct": true, "least_direct_gap_eV": 4.7, "density_g_per_cm3": 4.2, "volume_Å3_per_atom": 14.42, "magnetic_order": "none", "formation_energy_with_spin_orbit_eV_per_atom": -3.351, "band_gap_with_spin_orbit_eV": 4.66, "least_direct_gap_with_spin_orbit_eV": 4.66, "dimensions_of_bonding": 3, "is_polar": false, "nearest_neighbours_Å": {"Hf–O": 2.1, "Ca–O": 2.38}, "neighbours": {"Ca": "6 O (2 at 2.38 and 4 at 2.40 Å) [CaO₆ octahedron, angles 76 to 104°]", "Hf": "6 O at 2.10 Å [HfO₆ octahedron]", "O1": "6 Ca at 2.38 Å", "O2": "1 Hf at 2.10 Å and 4 Ca at 2.40 Å"}, "shortest_distances_of_other_pairs_Å": {"Ca–Ca": 3.37, "Ca–Hf": 3.37}, "lowest_mixture_of_other_formulas": [{"formula": "CaO", "space_group": "Fm-3m", "share_of_atoms": 0.667, "formation_energy_eV_per_atom": -3.219, "structure_is_from": "the Materials Project"}, {"formula": "CaHfO3", "space_group": "Pnma", "share_of_atoms": 0.333, "formation_energy_eV_per_atom": -3.654, "structure_is_from": "the Materials Project"}], "energy_above_that_mixture_meV_per_atom": 12}, "structure": {"cell": {"a": 9.529}, "sites": [["Ca", "24d", 0, 0.25, 0.25], ["Hf", "4a", 0, 0, 0], ["O", "8c", 0.25, 0.25, 0.25], ["O", "24e", 0.2202, 0, 0]], "relaxed_in": "r²SCAN", "before_relaxation": {"source": "a calculated one from the Materials Project", "space_group": "Fm-3m", "cell": {"a": 9.543}, "sites": [["Ca", "24d", 0, 0.25, 0.25], ["Hf", "4a", 0, 0, 0], ["O", "8c", 0.25, 0.25, 0.25], ["O", "24e", 0.2193, 0, 0]]}}, "notes_on_the_results": {"notes": ["Through its 6 O, Ca shares edges with 8 Ca and 2 Hf, and corners with 6 Ca (Ca–O–Ca 166 to 180°). Through its 6 O, Hf shares edges with 12 Ca.", "No moments survive from a start with parallel spins.", "The band gap is direct, at Γ."]}, "run_times": {"relaxation_and_ground_state": ["r²SCAN single point, 3 runs (15 atoms): from 7 s (3×3×3 k-mesh) to 12 s (4×4×4 k-mesh, spin-polarised) on 4 vCPUs (AMD EPYC), summing to 30 s.", "r²SCAN relaxation (15 atoms, 4×4×4 k-mesh, 5 steps): 8 s on 4 vCPUs (AMD EPYC).", "r²SCAN single point with band energies, 2 runs (15 atoms, 4×4×4 k-mesh): 5 s (bands at 2 k-points) and 14 s (bands at 20 k-points) on 4 vCPUs (AMD EPYC).", "r²SCAN+SOC single point with band energies (15 atoms, 3×3×3 k-mesh, bands at 7 k-points): 17 s on 4 vCPUs (AMD EPYC).", "Together these used 4.9 vCPU-minutes."]}}